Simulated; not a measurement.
{"formula": "Mg8Ni", "space_group": "I4/mmm", "property": "plasma frequency and Fermi velocity", "method": {"name": "r²SCAN", "program": "The DFT code and BoltzTraP2 26.3.1", "known_error": "In our tests on 28 metals, its plasma frequencies missed the measured ones by 13% in the median and were mostly too high, most of all in the magnets Fe and FeSn, at 1.7 and 2.6 times the measured."}, "notes": ["BoltzTraP2 interpolated the bands from 760 irreducible k-points. The sums over the Fermi surface are at 300 K, without spin–orbit coupling. The plasma frequency is Drude's, unscreened. All electrons are taken to have one mean free path λ, which isn't calculated. Correlations that make electrons heavier are left out."], "structure": {"cell": {"a": 10.29, "c": 3.435}, "sites": [["Mg", "8h", 0.3521, 0.3521, 0], ["Mg", "8i", 0.3321, 0, 0], ["Ni", "2a", 0, 0, 0]], "relaxed_in": "r²SCAN", "starting_structure": "a calculated one from the Alexandria database"}, "values": {"plasma_frequency_eV": 5.66, "rms_fermi_velocity_1e5_m_per_s": 8.43, "resistivity_times_mean_free_path_1e-16_ohm_m2": 14.3, "lowest_plasma_frequency_eV": 5.5, "highest_plasma_frequency_eV": 5.74, "resistivity_times_mean_free_path_along_best_axis_1e-16_ohm_m2": 14.1, "resistivity_times_mean_free_path_along_worst_axis_1e-16_ohm_m2": 14.3}, "ground_state": {"method": "r²SCAN", "program": "dft", "energy_above_hull_meV_per_atom": 65, "magnetic_order": "none"}, "notes_on_the_results": {"notes": ["The plasma frequency is 5.74 eV in the ab plane and 5.50 along c, with a root mean square of 5.66. On their own k-mesh, these sums have 0.35 states per eV and atom at the Fermi level.", "The resistivity times λ is 14.3 × 10⁻¹⁶ Ω m² in the ab plane and 14.1 along c, with a harmonic mean of 14.3."]}, "run_times": {"this_property": ["r²SCAN single point with band energies (9 atoms, 375 k-points, bands at 78 k-points): 17 s on 4 vCPUs (AMD EPYC).", "r²SCAN single point with band energies, 6 runs (9 atoms, 375 k-points): from 8 s (bands at 134 k-points) to 13 s (bands at 760 k-points) on 16 vCPUs (AMD EPYC), summing to 61 s.", "BoltzTraP2, band interpolation and Boltzmann transport, 4 runs (9 atoms): from 11 s (7 bands, 78 irreducible k-points) to 16 s (8 bands, 760 irreducible k-points) on 4 vCPUs (AMD EPYC), summing to 53 s.", "Together these used 21 vCPU-minutes."]}}